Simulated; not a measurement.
{"formula": "Y2Ir2Ga3", "space_group": "C2/m", "property": "Mössbauer parameters", "of": {"nucleus": "193Ir"}, "method": {"name": "r²SCAN", "program": "dft", "known_error": "These runs use's own PAW data, which differ from the ground state's."}, "notes": ["Spin–orbit coupling is left out, which can move the gradients at and beside Ir. In our tests it moved some heavy elements' by next to nothing, and Bi's in Bi₂Se₃ by over half."], "structure": {"cell": {"a": 10.069, "b": 4.137, "c": 6.932, "beta": 114.18}, "sites": [["Y", "4i", 0.3514, 0, 0.2291], ["Ir", "4i", 0.3654, 0, 0.7981], ["Ga", "2a", 0, 0, 0], ["Ga", "4i", 0.1357, 0, 0.4445]], "relaxed_in": "r²SCAN", "starting_structure": "a calculated one from the Alexandria database"}, "values": {"sites": {"Ir": {"isomer_shift_mm_per_s": 0.66, "quadrupole_splitting_mm_per_s": 2.66, "Vzz_1e21_V_per_m2": 16.1, "asymmetry": 0.65, "Vzz_axis": "at 86° to its shortest bond (to Ga)"}}}, "ground_state": {"method": "r²SCAN", "program": "dft", "energy_above_hull_meV_per_atom": 39, "magnetic_order": "none"}, "notes_on_the_results": {"notes": ["The parameters are for atoms at rest. Velocities are for the γ ray of 73 keV. The splitting has the sign of eQVzz, for the ground level's tabulated quadrupole moment Q of +751 mb (Stone, IAEA, INDC(NDS)-0833, 2021).", "By Löwdin's projections in the DFT code, Ir's d orbitals hold 8.11 electrons, and dxy + dx²−y² − (dxz + dyz)/2 − dz² is −0.10, with z along the axis of Vzz. These counts move charge from anions to cations, so they compare only between sites with like neighbours, and to about 0.03 electron. A positive imbalance makes Vzz more positive, but uneven p orbitals, which aren't counted, often outweigh it.", "The isomer shift is against Ir metal, from the density at the nucleus by a straight line that is fitted to the measured shifts of 7 sites. So few sites make the known error itself unsure, and five of them are complex ions, which we calculated in salts of our own choice."]}, "run_times": {"this_property": ["r²SCAN single point with electric field gradients (7 atoms, 3,159 k-points): 32 s on 16 vCPUs (Intel Xeon).", "r²SCAN single point with electric field gradients on a coarser k-mesh as a check (7 atoms, 1,470 k-points): 59 s on 4 vCPUs (Intel Xeon).", "r²SCAN single point (7 atoms, 720 k-points): 13 s on 16 vCPUs (AMD EPYC).", "Together these used 16 vCPU-minutes."]}}